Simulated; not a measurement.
{"fragment": "Hf(NH2)Br2", "formula": "HfH2NBr2", "face": "HfN(100)", "about": "Part of a network of reactions for the thermal atomic layer deposition of HfN on itself. The slab was cut from the crystal at rev-vdW-DF2's lattice (a = 4.529 Å), and is 6.9 Å thick, with its lowest 50% of atoms held and Hf and N outermost. In rev-vdW-DF2 it had the lowest surface energy of 6 endings with the film's own formula, of 6 low-index faces that aren't polar, each in its smallest cell. In rev-vdW-DF2's tests of this slab with Cl, CO and an adatom, a finer k-mesh than the energies' moved an energy of adsorption by up to 0.02 eV (1.1%), a wider cell (where the site was the same) by 0.01 eV (0.6%), and more held layers by 0.07 eV (3.0%), where the percentages are of those energies' mean size. Its low work function can bring the program's warning of density in the vacuum, but 7.5 Å more vacuum moved the energies of NH₃, NH₂ and Br by at most 0.001 eV (0.1% of their binding). Vibrations are taken on a rigid slab, so by the reduced mass the stretch of a bond to one of its N, other than H's, can be a quarter or more too low.", "method": "Plane-wave PAW DFT. rev-vdW-DF2 made the structures and vibrations, from starts that learned potentials proposed, and r²SCAN+rVV10, optB88-vdW and RPBE are single points on those structures. optB88-vdW is close kin to rev-vdW-DF2, so their agreement shows little, and RPBE has no dispersion, so it binds large fragments too weakly. A star marks what is adsorbed. Each fragment is alone in its cell on a clean face, where a film that grows is crowded and rough. Energies are electronic, with no zero-point energy unless they say so. The slab is Hf40N40, with its lowest 40 atoms held, in a cell of 1.03 nm² by 25 Å, with a dipole correction. Its k-mesh is 2×2 shifted for structures and 3×3 for energies, which are extrapolated from a Gaussian smearing of 0.2 eV. Each energy had a search for lower electronic states. rev-vdW-DF2's also tested for a magnet, and the other methods have spin only where it found one. Free molecules and solids were relaxed in rev-vdW-DF2 too, in cells and meshes of their own, and each method has one cutoff for them and the slab. Atoms count as bonded within 1.22 times the sum of their covalent radii plus 0.1 Å, and hollows of different stacking aren't told apart. Wavenumbers are with the slab held still, so by the reduced mass the stretch of a bond to one of its atoms is too low, by up to about half where that atom is much the lighter.", "search": "The learned potential PET-MAD relaxed 112 starts, which were made by docking it at random sites. It then tried 64 changes to the lowest. Another learned potential relaxed 144 more starts. DFT relaxed 3 of the proposed structures.", "known_errors": ["Against 9 binding energies of H, O and small molecules on Ru, Rh and Ir, derived from measurements, the mean absolute error was 0.33 eV (29% of the mean size) in rev-vdW-DF2, 0.49 (43%) in r²SCAN+rVV10, 0.33 (29%) in optB88-vdW and 0.29 (25%) in RPBE. In rev-vdW-DF2, all of them were too strong. RPBE's error is mostly that of NH₃ and two alkanes, which it binds too weakly or not at all. In rev-vdW-DF2, 7 differences between them of over 0.2 eV (0.61 on average) were 25% off, and 100% had the right sign. So rev-vdW-DF2 missed our pass mark (0.2 eV and 25%, with differences under 50% off and 85% right in sign). Trends between faces are barely tested. No measured case had a halogen, a precursor or a large ligand, or was on Mo or a compound.", "In all 26 whole reactions that were checked against tabulated enthalpies (of metal halides, carbonyls and RuO₄), all four methods put the way from the gaseous precursor to the film too far uphill, by a mean 1.6 to 1.9 eV a molecule (47% to 57% of the mean size). Their spread doesn't show this error, and how it's shared among the steps is unknown.", "A random 75 early fragments were searched again, about three times as hard and from another seed. In rev-vdW-DF2 that found a state over 0.1 eV lower (3% of a mean formation energy) in 6 of them, by at most 0.8 eV. The larger ones among them had had about 50 to 65 starts on PET-MAD, where later ones have 112."], "first_starts_that_became_something_else_on_PET-MAD": {"Hf(NH2)Br* + Br*": 1}, "formation_energy_eV": {"reaction": "Hf(solid) + 2 HBr(g) + NH3(g) → Hf(NH2)Br2* + 1.5 H2(g)", "rev-vdW-DF2": -5.95, "r²SCAN+rVV10": -6.68, "optB88-vdW": -6.31, "RPBE": -4.56, "range": "2.12 eV, 36% of their mean size (0.73 eV without RPBE)", "signs": "agree"}, "in_rev-vdW-DF2": {"bonded": "Hf to 4 Hf and 1 N; Br to 1 Hf (×2); N to 1 Hf", "bonds_to_the_slab_Å": {"Hf1–N(s)": [2.08], "Hf1–Hf(s)": [3.09, 3.12, 3.13, 3.17], "Br2–Hf(s)": [2.79], "Br3–Hf(s)": [2.83], "N4–Hf(s)": [2.3]}, "own_bonds_Å": {"Hf1–Br2": 2.75, "Hf1–Br3": 2.65, "Hf1–N4": 2.17, "N4–H5": 1.03, "N4–H6": 1.03}, "bader_charge_e": -0.54, "bader_charges_e": {"Hf1": 1.48, "Br2": -0.69, "Br3": -0.69, "N4": -1.34, "H5": 0.34, "H6": 0.35}, "work_function_eV": {"clean": 2.87, "with_it": 3.35}, "d_band_centre_of_the_bonded_atoms_when_clean_eV": 1.44, "moment_of_the_cell_μB": 0.55, "largest_move_of_a_slab_atom_Å": 0.14, "wavenumbers_cm-1": "44 51 62 72 94 102 139 154 157 189 331 473 504 621 658 1465 3332 3411", "poses_and_their_eV_above_it_on_the_structures_mesh": [["Hf to 4 Hf and 1 N; Br to 1 Hf (×2); N to 1 Hf", 0.0], ["Hf to 4 Hf and 1 N; Br to 1 Hf; N to 1 Hf", 0.27]], "structure_Å": "Hf1 0.00 0.00 2.08; Br2 1.31 2.32 2.76; Br3 -2.33 1.05 2.77; N4 1.92 -1.00 2.28; H5 1.88 -1.97 2.63; H6 2.66 -0.51 2.79; Hf(s) -1.01 -2.03 -0.02; Hf(s) 1.08 2.12 -0.02; Hf(s) -2.04 1.08 -0.04; Hf(s) 2.11 -0.99 -0.01; N(s) 0.05 0.05 0.00"}, "run_times": ["a search for a fragment's poses with the learned potential PET-MAD (86 atoms): 499 s on 16 vCPUs (Intel Xeon).", "relaxations with a learned potential, and not DFT (86 atoms): 21 s on one shared H100.", "rev-vdW-DF2 relaxation of a slab, 4 runs (80 to 86 atoms): 41 to 555 s each on 16 vCPUs (AMD EPYC, Intel Xeon).", "rev-vdW-DF2 single point on a slab, with a search for lower electronic states, 3 runs (80 to 86 atoms): 50 to 682 s each on 16 vCPUs (AMD EPYC, Intel Xeon).", "r²SCAN+rVV10 single point on a slab, with a search for lower electronic states, 2 runs (80 to 86 atoms): 185 to 2,513 s each on 16 vCPUs (AMD EPYC, Intel Xeon).", "optB88-vdW single point on a slab, with a search for lower electronic states, 2 runs (80 to 86 atoms): 68 to 1,027 s each on 16 vCPUs (AMD EPYC).", "RPBE single point on a slab, with a search for lower electronic states, 2 runs (80 to 86 atoms): 60 to 658 s each on 16 vCPUs (AMD EPYC).", "rev-vdW-DF2 force constants of an adsorbate by finite differences in the DFT code (86 atoms): 1,063 s on 16 vCPUs (AMD EPYC)."]}